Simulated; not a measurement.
{"property": "capture of carriers at a defect's level", "host": "monoclinic HfO₂", "formula": "HfO2", "space_group": "P2_1/c", "defect": "Sc on a site of Hf next to Sr on a site of Hf", "symbol": "Sc_Hf–Sr_Hf", "level": "(-2/-3)", "series": ["Capture at the levels of Sc_Hf–Sr_Hf in monoclinic HfO₂", "Capture at the (-2/-3) level of Sc_Hf in monoclinic HfO₂, alone and with a neighbouring defect", "Capture at the (-2/-3) level of Sr_Hf in monoclinic HfO₂, alone and with a neighbouring defect"], "method": "Every value is calculated by DFT, and not measured, in our plane-wave PAW DFT code. Each is under its method's name: the screened hybrid HSE06; DD-r²SCAN, which is r²SCAN with a share of 1/ε∞ = 0.22 of unscreened exact exchange; the middle-range hybrid HISS; or plain r²SCAN, whose gap is too narrow. The cell has 144 sites, on r²SCAN's lattice, with one mean-value k-point and smooth cutoffs centred on 510 eV (HSE06 and HISS) and 540 eV (DD-r²SCAN and r²SCAN). Each charge's start came from a search of many sites, shapes and spins in r²SCAN and HSE06, on an earlier build. HSE06 relaxed those starts. To find two states that a downhill path joins, one charge's structure is then given the other charge and relaxed. Each method relaxed both states at those spins, and followed each along the line through the minima, with closed shells kept unpolarised. Lower electronic states were searched for at both minima's structures, and not at the other points. The points take a looser SCF tolerance than the default, which moved a test's energy by under 0.2 meV. Where the carrier leaves its orbital on the defect, the difference of the two curves is extended as a straight line. Levels have Kumagai and Oba's correction (Phys. Rev. B 89, 195205), and count from that method's own band edges. The ions beyond the cell are added, as a second vibration that a point charge displaces, to the relaxation energies, Huang–Rhys factors, light, barriers and cross-sections. Cross-sections follow Alkauskas, Yan and Van de Walle (Phys. Rev. B 90, 075202), on each method's anharmonic curves. All take HSE06's electron–phonon coupling with the bands within 26 meV of the edge, uncorrected for the cell's charge, and a point charge's Sommerfeld factor at HSE06's harmonic mean mass. That analysis is by our own code. There is no spin–orbit coupling, dispersion term, vibrational entropy or narrowing of the gap by vibrations.", "lab_check": {"result": "This kind missed most of the marks that were set before it was compared with measurements. Only its levels passed. The figures are HSE06's, mostly for Si, Ge and GaN, and no gate oxide or silicon nitride was checked.", "levels": "Passed in HSE06 and DD-r²SCAN, and missed in the other two. 55 of 57 were found, and missed by 0.13 eV on average (10% of the gap), and by up to 0.67. DD-r²SCAN's missed by 0.13, HISS's by 0.18 and r²SCAN's by 0.28. Differences within a host missed by 0.14 eV, which is 90% of their mean size, though those over 0.2 eV had the right sign in 93% of pairs. The only three in oxides (Ga₂O₃ and ZnO) were all about 0.4 eV too shallow (34 to 71% of their depth). HSE06's gaps of GaN and AlN are 8% too narrow, and the other hybrids' 5 to 16% too wide. Oxides' gaps may be further off.", "relaxation_energies": "Missed. 20 were too large by 0.17 eV on average (53% of the measured mean), as an offset and not a factor, and the other hybrids' were larger still. In GaN about 0.07 eV of that comes from how the measured ones are defined. Changes within a host were good to 28%, and those over 0.1 eV had the right sign in 96% of pairs. Ten phonon energies were 37% too low, largely as they leave out the ions beyond the cell.", "light": "Missed. All 16 energies were too low, by 0.45 eV on average (17%; DD-r²SCAN's missed by 12% and HISS's by 11%) and by up to 1.3 in ZnO, though changes over 0.2 eV within a host all had the right sign. Ten widths in GaN were within 11% on average, but their order was unreliable.", "cross_sections": "Missed badly. 30 of 44 got a value. The 16 that release under three times their relaxation energy were off by a median factor of 10, and by up to 10⁵. The other 14 were off by a median factor of about 6,000, and by up to 10¹⁰ or more, nearly all too low, as were all 7 at attractive centres.", "barriers": "Missed. The cross-sections' own had a value for only 11, which missed by 0.02 eV on average, or as much as their size. Of the 16 classical barriers on the curves, 8 were under 0.1 eV, and the rest were 0.12 to 2.3 eV. So a high barrier or a small cross-section here doesn't show that the real capture is slow."}, "known_error": "A random sample, of 69 levels of 25 defects, was repeated in HSE06 in a cell about twice as large, at one k-point. In gaps over 2 eV the levels moved by 0.3% of the gap on average, the relaxation energies by 1.5% of their mean and the barriers by 5% of theirs. In narrower gaps those were 1.3%, 7% and 27%, the last mostly in a few cases. Cross-sections typically moved under twofold, but at worst by over 10⁵ (in Ge). By the later, fuller set of those repeats, about one in nine distances between the minima, and one in seven Huang–Rhys factors, moved by 10% or more. Searching 26 crossings in all coordinates changed their barriers by about 20% of their mean, and lowered 5 by over 0.1 eV. In a small cell, VASP's HSE06 repeated 172 sums of the two relaxation energies to 0.3% of their mean in the wider gaps, and to 0.5% in the narrower. In one more it ended in another electronic state, and was 55% higher. A barrier that rests on an extended curve is rough. Searching 61 defects again, with three times the random moves, found a lower state at 7 of their 183 stable charges (4%).", "definitions": "Q is the mass-weighted distance along the straight line from the higher charge's minimum (x = 0) to the lower's (x = 1). A charge's relaxation energy is its energy at the other's structure above its own minimum. Its phonon energy is from the cell's curvature along Q about that minimum, and its Huang–Rhys factor counts the phonons in its relaxation. A barrier on the curves is the least classical energy at which the two states meet, with the carrier at its band's edge. Tunnelling or a crossing off the line can make a real activation energy far lower, and a repulsive centre's field adds to it. Marcus's is (released − λ)²/4λ, for the mean relaxation energy λ, where the two are within twofold. A capture is inverted if it releases more than the final charge's relaxation energy. Light's energies are vertical ones, between the level and that band's edge. They're given where they lie in the gap and both charges keep the carrier on the defect, and don't show that it glows. A width is at half height, for a Gaussian. It takes one vibration along the line for all those in the cell, and so is narrower than they would give wherever soft and stiff ones both take part. A cross-section is for direct capture by many phonons alone, into one final structure, and is the coefficient over √(3kT/m), with the density-of-states mass. It leaves out capture through excited or hydrogen-like states, other vibrations, Auger capture and light, so a real one can be far larger. The carrier is taken to be in its band, though many oxides trap holes by themselves. A host's atom between the sites, with an empty site beside it, has sometimes just swung aside by about 1 Å, with its bonds whole. A small v is a vacancy.", "notes_with_values_in_HSE06_unless_they_name_another_method": ["In this host HSE06 traps a hole with no defect, about 0.11 eV from its band's edge. So a defect binds one only by as much as its level is deeper than that.", "Some of these results are doubtful; see the notes after them."], "band_gap_eV": {"HSE06": 5.72, "DD-r²SCAN": 6.58, "HISS": 6.58, "r²SCAN": 4.59}, "level_above_valence_band_eV": {"HSE06": 1.71, "DD-r²SCAN": 2.17, "HISS": 2.21, "r²SCAN": 1.02}, "distance_between_the_minima_u½Å": {"HSE06": 3.33, "DD-r²SCAN": 3.29, "HISS": 3.21, "r²SCAN": 3.27}, "longest_move_of_an_atom_Å": {"HSE06": 0.26, "DD-r²SCAN": 0.25, "HISS": 0.25, "r²SCAN": 0.24}, "part_of_each_relaxation_energy_from_ions_beyond_the_cell_eV": 0.28, "states": [{"charge": -2, "net_spin_μB": 1, "structure_in_HSE06": "One Sc lies on a 7-fold site of Hf, with 7 O at 2.02 to 2.60 Å. One Sr lies on a 7-fold site of Hf, with 7 O at 2.27 to 2.51 Å. Those two atoms are 3.84 Å apart.", "relaxation_is_a_rough_one_from_an_extended_curve_in": "r²SCAN", "relaxation_energy_eV": {"HSE06": 1.29, "DD-r²SCAN": 1.37, "HISS": 1.46, "r²SCAN": 0.94}, "phonon_energy_meV": {"HSE06": 30, "DD-r²SCAN": 31, "HISS": 33, "r²SCAN": 27}, "Huang_Rhys_factor": {"HSE06": 37.0, "DD-r²SCAN": 38.0, "HISS": 39.0, "r²SCAN": 28.0}}, {"charge": -3, "net_spin_μB": 0, "structure_in_HSE06": "One Sc lies on a 7-fold site of Hf, with 7 O at 1.93 to 2.51 Å. One Sr lies on a 7-fold site of Hf, with 7 O at 2.27 to 2.47 Å. Those two atoms are 3.84 Å apart.", "relaxation_energy_eV": {"HSE06": 1.63, "DD-r²SCAN": 1.66, "HISS": 1.73, "r²SCAN": 1.43}, "phonon_energy_meV": {"HSE06": 31, "DD-r²SCAN": 32, "HISS": 33, "r²SCAN": 29}, "Huang_Rhys_factor": {"HSE06": 47.0, "DD-r²SCAN": 47.0, "HISS": 47.0, "r²SCAN": 43.0}}], "electron_capture": {"reaction": "Sc_Hf–Sr_Hf(-2) + e⁻ → Sc_Hf–Sr_Hf(-3)", "centre": "repulsive", "energy_released_eV": {"HSE06": 4.01, "DD-r²SCAN": 4.41, "HISS": 4.37, "r²SCAN": 3.56}, "Marcus's_barrier_eV": {"HSE06": 1.12, "DD-r²SCAN": 1.38, "HISS": 1.2, "r²SCAN": 1.19}, "emitted_light_eV": {"HSE06": 2.38, "DD-r²SCAN": 2.74, "HISS": 2.64, "r²SCAN": 2.13}, "its_width_at_0_K_eV": {"HSE06": 0.63, "DD-r²SCAN": 0.64, "HISS": 0.66, "r²SCAN": 0.59}, "absorbed_light_that_frees_the_carrier_eV": {"HSE06": 5.29, "DD-r²SCAN": 5.78, "HISS": 5.83}, "direct_multiphonon_cross_section_at_300_K_cm²": {"HSE06": "under 1e-24", "DD-r²SCAN": "under 1e-24", "HISS": "under 1e-24", "r²SCAN": "under 1e-24"}, "in_HSE06": {"coupling_eV_per_u½Å": 0.022, "coupling_taken_at": "Sc_Hf–Sr_Hf(-3)", "Sommerfeld_factor_at_300_K": 0.00016}}, "hole_capture": {"reaction": "Sc_Hf–Sr_Hf(-3) + h⁺ → Sc_Hf–Sr_Hf(-2)", "centre": "attractive", "energy_released_eV": {"HSE06": 1.71, "DD-r²SCAN": 2.17, "HISS": 2.21, "r²SCAN": 1.02}, "barrier_rests_on_an_extended_curve_in": "HSE06, DD-r²SCAN, HISS and r²SCAN", "barrier_on_the_curves_eV": {"HSE06": 0.05, "r²SCAN": 0.0}, "Marcus's_barrier_eV": {"HSE06": 0.01, "DD-r²SCAN": 0.07, "HISS": 0.06, "r²SCAN": 0.01}, "emitted_light_eV": {"HSE06": 0.43, "DD-r²SCAN": 0.8, "HISS": 0.75}, "its_width_at_0_K_eV": {"DD-r²SCAN": 0.51, "HISS": 0.54}, "absorbed_light_that_frees_the_carrier_eV": {"HSE06": 3.34, "DD-r²SCAN": 3.84, "HISS": 3.94, "r²SCAN": 2.46}, "doubts_on_the_cross_section": "A value over 1.4e-14 cm² passes what s-wave scattering allows at 300 K, so it only shows that the capture is very fast.", "direct_multiphonon_cross_section_at_300_K_cm²": {"HSE06": 1.4e-14, "DD-r²SCAN": 9.3e-16, "HISS": 2e-15, "r²SCAN": 5.1e-14}, "its_range_among_the_hybrids_in_decades": 1.2, "in_HSE06": {"coupling_eV_per_u½Å": 0.005, "coupling_taken_at": "Sc_Hf–Sr_Hf(-2)", "Sommerfeld_factor_at_300_K": 45.0, "coefficient_at_300_K_cm³_per_s": 9e-08, "cross_section_cm²": {"150 K": 2e-14, "450 K": 1.1e-14}, "its_activation_energy_near_300_K_eV": -0.01}}, "agreement_between_methods": {"the_level_lies": {"in the gap's lower half": "HSE06, DD-r²SCAN, HISS and r²SCAN"}, "the_lower_barrier_on_the_curves_is": {"the hole's": "HSE06, DD-r²SCAN, HISS and r²SCAN"}, "the_electron's_capture_is": {"inverted": "HSE06, DD-r²SCAN, HISS and r²SCAN"}, "the_hole's_capture_is": {"inverted": "HSE06, DD-r²SCAN, HISS and r²SCAN"}, "range_of_λ_among_the_hybrids_as_percent_of_its_mean": 9}, "atoms_in_HSE06": {"orbital_that_takes_the_carrier": "By Löwdin's projections at x = 0.5 and one k-point, which can make like atoms differ, it has 49% on O1 (mostly p) and 33% on O13 (mostly p), and 2% on the half of the atoms that is furthest from the defect.", "bonds_and_near_distances_that_change_most_Å_from_-2_to_-3": ["O1–O13 2.10 → 2.45", "O1–Hf2 3.003 → 3.246", "O3–Sc1 2.112 → 2.252", "O1–Sr1 2.381 → 2.267", "Hf1–O14 2.091 → 2.201", "Hf3–O13 2.138 → 2.035", "Hf1–O1 2.073 → 1.981"], "columns": "atom | place at x = 0, in Å from the defect's middle | move to x = 1, in Å | moments at x = 0 and 1, in μB | Bader charges likewise", "nearest_atoms": ["Sc1 | -1.39 -1.30 0.27 | 0.02 0.12 -0.11 | 0.00 0.00 | 2.16 2.15", "Sr1 | 1.39 1.30 -0.27 | 0.10 0.05 -0.01 | 0.03 0.00 | 1.60 1.58", "O1 | -0.76 0.36 -0.68 | 0.26 -0.03 0.01 | 0.54 0.00 | -1.03 -1.35", "O2 | 0.42 -2.19 0.41 | -0.02 -0.03 0.01 | 0.00 0.00 | -1.37 -1.37", "O3 | -2.49 -2.74 1.35 | 0.00 0.01 -0.02 | 0.00 0.00 | -1.41 -1.41", "O4 | -0.57 -0.46 2.03 | -0.03 -0.02 0.02 | 0.01 0.00 | -1.37 -1.36", "O5 | -2.05 -2.60 -1.30 | 0.01 -0.01 -0.02 | 0.00 0.00 | -1.42 -1.42", "O6 | -2.97 -0.03 1.14 | 0.00 0.01 -0.01 | 0.00 0.00 | -1.42 -1.42", "O7 | 0.33 3.18 0.44 | 0.02 0.02 0.00 | 0.00 0.00 | -1.35 -1.34", "O8 | 2.32 -0.17 1.26 | 0.01 0.00 0.01 | 0.00 0.00 | -1.40 -1.40", "O9 | 0.72 2.12 -2.42 | 0.01 0.02 0.00 | 0.00 0.00 | -1.35 -1.35", "O10 | 2.75 -0.23 -1.56 | 0.03 0.00 -0.01 | 0.00 0.00 | -1.40 -1.39", "O11 | 2.73 2.57 1.43 | 0.03 0.02 0.02 | 0.00 0.00 | -1.41 -1.41", "O12 | 3.19 2.63 -1.39 | 0.05 0.03 -0.02 | 0.00 0.00 | -1.41 -1.41", "O13 | -2.61 0.01 -1.62 | -0.13 -0.05 0.00 | 0.38 0.00 | -1.16 -1.40", "Hf1 | -0.95 1.07 -2.62 | 0.01 -0.07 0.14 | 0.00 0.00 | 2.73 2.73", "Hf2 | -3.53 1.46 -0.30 | -0.02 -0.04 -0.03 | 0.00 0.00 | 2.77 2.77", "Hf3 | -3.15 -1.59 -2.93 | -0.02 0.04 0.01 | 0.02 0.00 | 2.76 2.75", "O14 | -1.63 2.53 -3.96 | 0.00 -0.01 0.03 | 0.00 0.00 | -1.41 -1.41"]}, "curves_in_HSE06": {"columns": "x | Q in u½Å | the cell's energy in eV above its own minimum, of Sc_Hf–Sr_Hf(-2) | of Sc_Hf–Sr_Hf(-3). Brackets mark a point that the curve leaves out, as one charge's electrons are changing their state there or before it, and a dash one that wasn't obtained.", "points": ["-1.33 | -4.43 | 2.618 | (7.690)", "-1.00 | -3.34 | 1.420 | 5.774", "-0.68 | -2.26 | 0.619 | 3.984", "-0.35 | -1.17 | 0.157 | 2.513", "0.00 | 0.00 | 0.000 | 1.342", "0.25 | 0.83 | 0.073 | 0.742", "0.50 | 1.66 | 0.279 | 0.324", "0.75 | 2.50 | 0.600 | 0.080", "1.00 | 3.33 | 1.003 | 0.000", "1.33 | 4.43 | (1.304) | 0.136", "1.69 | 5.64 | – | 0.596", "2.07 | 6.88 | – | 1.399", "2.46 | 8.19 | – | 2.601"]}, "host_crystal": {"primitive_cell_Å": ["5.1136 0.0000 -0.0068", "0.0000 5.1816 0.0000", "-0.8647 0.0000 5.2237"], "supercell_matrix": [[-1, 2, -1], [1, 2, 1], [2, -1, -1]], "nearest_image_Å": 12.4, "means_over_directions_in_r²SCAN": {"optical_permittivity": 4.55, "static_permittivity": 17.6, "mean_longitudinal_optical_phonon_meV": 83}, "masses_of_one_band_and_valley_in_HSE06": {"electron": {"density_of_states": 1.6, "harmonic_mean": 1.3}, "hole": {"density_of_states": 3.1, "harmonic_mean": 2.7}}}, "notes_on_the_results": {"notes_with_values_in_HSE06_unless_they_name_another_method": ["Sc_Hf–Sr_Hf(-2) is never the lowest charge (a negative U), by at least 0.02 eV: -1 and -3 are equal at 1.71 eV from the valence band's edge.", "This Sc_Hf–Sr_Hf(-3) lies 0.02 eV above the lowest that was found at that charge. The level between the two charges' lowest states is at 1.69 eV from the valence band's edge.", "In the search for starts this pair at -3 lay above its separated parts at every Fermi level, so there it isn't bound, and would last only while they can't move."]}, "run_times": ["HSE06 relaxation and search for lower electronic states in our DFT code, 3 runs (144 atoms): 30 to 40 s each on one H100.", "HSE06 in our DFT code: both charges' relaxations, the points of both curves, and the searches for lower electronic states (144 atoms): 224 s on one H100.", "HSE06 relaxation of the perfect supercell, and band edges in the primitive cell, in our DFT code (144 atoms): 19 s on one H200.", "HSE06 electron–phonon couplings with the band edges in our DFT code (144 atoms): 159 s on one H100.", "DD-r²SCAN in our DFT code: both charges' relaxations, the points of both curves, and the searches for lower electronic states (144 atoms): 274 s on one H100.", "DD-r²SCAN relaxation of the perfect supercell, and band edges in the primitive cell, in our DFT code (144 atoms): 17 s on one H200.", "HISS in our DFT code: both charges' relaxations, the points of both curves, and the searches for lower electronic states (144 atoms): 370 s on one H100.", "HISS relaxation of the perfect supercell, and band edges in the primitive cell, in our DFT code (144 atoms): 49 s on one H200.", "r²SCAN in our DFT code: both charges' relaxations, the points of both curves, and the searches for lower electronic states (144 atoms): 1,371 s on 32 vCPUs (AMD EPYC 9755).", "r²SCAN relaxation of the perfect supercell, and band edges in the primitive cell, in our DFT code (144 atoms): 20 s on 32 vCPUs (AMD EPYC)."]}